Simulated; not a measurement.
{"formula": "BaCuCrSe3", "space_group": "Cmcm", "property": "magnetocrystalline anisotropy and orbital moments", "method": {"name": "r²SCAN with spin–orbit coupling, in the projected form, by second variation, summed by tetrahedra, without the spins' canting", "program": "dft", "known_error": "On 20 ferromagnetic metals in our tests, given their measured structures and orders, it had the measured easy direction for 16 and the anisotropy constant within a factor of two for 10, but another order can reverse its sign. r²SCAN has no unique form for spins that can tilt. On 60 random magnets with small cells, in the DFT code but with smearing, older PAW data and coarser k-meshes, the spin–orbit part in its multicollinear form, which we trust less, differed from the projected form's by a median of 21%, and had the other sign for 6."}, "notes": ["These values belong to the calculated collinear order, which may well not be the real one, and another order would have others.", "The anisotropy field is 2K/M, the magnetic hardness is √(K/μ₀M²), and the bound on the energy product is for a coercivity as large as that field.", "The anisotropy is for 0 K, and includes the dipolar energy. We haven't tested the orbital moments against measurements.", "An element's sites are numbered as they come in the structure.", "The remaining notes are on the crystal's structure and ground state.", "r²SCAN can give a metal moments that are too large, or that the real one lacks, and can choose the wrong order."], "caution": "The crystal's structure or ground state is in some doubt; see the notes after the results.", "values": {"anisotropy_constant_MJ_per_m3": 0.11, "anisotropy_energy_meV_per_magnetic_atom": 0.09, "easy_axis": "b", "hard_axis": "c", "direction_is_clear_of_the_k_point_error": true, "anisotropy_field_T": 1.0, "magnetic_hardness_parameter": 1.42, "bound_on_the_energy_product_kJ_per_m3": 13, "spin_magnetisation_T": 0.26, "orbital_moments_μB": {"spins along b": {"Cu": 0.004, "Cr": 0.0, "Se1": 0.007, "Se2": 0.006}, "spins along a": {"Cu": 0.002, "Cr": -0.004, "Se1": 0.007, "Se2": 0.004}}}, "structure": {"cell": {"a": 4.003, "b": 13.635, "c": 10.025}, "sites": [["Ba", "4c", 0, 0.2474, 0.25], ["Cu", "4c", 0, 0.5339, 0.25], ["Cr", "4a", 0, 0, 0], ["Se", "4c", 0, 0.9362, 0.25], ["Se", "8f", 0, 0.377, 0.5433]], "relaxed_in": "r²SCAN", "starting_structure": "a calculated one from the Open Quantum Materials Database"}, "ground_state": {"method": "r²SCAN", "program": "dft", "energy_above_hull_meV_per_atom": 37, "magnetic_order": "ferromagnetic", "kind_of_order_is_decided_in_this_method": false}, "notes_on_the_results": {"notes": ["Spin–orbit coupling is added to the collinear state by second variation. In r²SCAN the spin moments within atomic spheres are Cu −0.03, Cr 3.10, Se1 −0.06, Se2 −0.07 μB.", "The easiest direction is b. Spins along a cost 0.090 meV per magnetic atom more, and along c, the hardest, 0.227. The barrier between the first two is K = 0.106 MJ/m³, to within about 0.008 from the k-points and how they are summed.", "In meV per magnetic atom, the energy along a less that along b is made of +0.101 from spin–orbit coupling in second variation with smearing, +0.013 from removing the smearing and −0.023 from the dipolar fields between the atoms (without a sample's shape). Half the change in each element's spin–orbit energy is Ba +0.001, Cu +0.011, Cr −0.003, Se +0.087. That splits what two elements cause together equally between them, and would add up to the first part if second order were exact.", "Orbital moments are means over a site's atoms, projected on orthogonalised (Löwdin) atomic orbitals, in second variation, and positive where parallel to the atom's spin.", "The dipolar part is summed over the spin density of the run without spin–orbit coupling. It leaves out each atom's field on itself, taking an atom to be all the points that lie nearest to it. With touching spheres as the atoms, it would be −0.022 meV per magnetic atom, in place of −0.023.", "In its projected form, r²SCAN sees the spin density only along the direction that is being tested, so a tilt of the spins away from that direction has no exchange field. Symmetry lets the spins cant when they lie along some of these directions. The projected form leaves out the energy of that canting, which can exceed the whole anisotropy, and reverse its sign.", "The finest k-mesh has 1,152 points. The directions' energies are summed on it by tetrahedra, which have no smearing but converge more slowly with the k-mesh. The density, the spin and orbital moments and the elements' shares have a Gaussian smearing of 0.1 eV. The PAW data and the cutoff, of 528 eV, are the defaults of the DFT code.", "The remaining notes are on the crystal's structure and ground state.", "The magnetic order is undecided, since the lowest states are too close to rank with confidence.", "The ground state's bands, in r²SCAN, touch or overlap only slightly, and that functional can close a real gap."]}, "run_times": {"this_property": ["r²SCAN single point (12 atoms, 144 k-points, spin-polarised): 16 s on 8 vCPUs (Intel Xeon).", "NumPy and SciPy, dipolar sum over the spin density: 6 s on 8 vCPUs (Intel Xeon).", "r²SCAN single point with force-theorem magnetic anisotropy, continued from the converged state (12 atoms, 144 k-points, 1,152-point k-mesh for the non-self-consistent bands, spin-polarised): 2.7 min on 8 vCPUs (Intel Xeon).", "Together these used 24 vCPU-minutes."]}}